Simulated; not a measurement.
{"formula": "Ta2V3Mn", "space_group": "P6_3/mmc", "property": "Bader charges", "method": {"name": "r²SCAN, with Bader's analysis of the density", "program": "our DFT code", "known_error": "In our tests on over 100 crystals, our DFT code's and VASP's mean charges of an element differed by 0.01 e in the median, and by about 0.3 e at most, in perchlorates, where our DFT code's match a calculation with all the electrons."}, "notes": ["A Bader charge is not an oxidation state: in a salt it's usually smaller, and in an alloy it also counts how the atoms share the space.", "Our own script averages the atoms' charges, and gives any maximum of the density on a bond between two like atoms of a non-metal or metalloid to those atoms.", "Electrons between the atoms, as in an electride, count as an atom's unless the density has a maximum there.", "The values leave out spin–orbit coupling."], "structure": {"cell": {"a": 5.045, "c": 7.862}, "sites": [["Ta", "4f", "1/3", "2/3", 0.0594], ["V", "6h", 0.8332, 0.6664, 0.25], ["Mn", "2a", 0, 0, 0]], "relaxed_in": "r²SCAN", "starting_structure": "a calculated one from the Open Quantum Materials Database"}, "values": {"mean_charges_e": {"Ta": 0.37, "V": 0.17, "Mn": -1.26}, "mean_basin_volumes_Å3": {"Ta": 17.2, "V": 12.2, "Mn": 15.8}}, "ground_state": {"method": "r²SCAN", "program": "our DFT code", "energy_above_hull_meV_per_atom": 21, "magnetic_order": "none"}, "notes_on_the_results": {"notes": ["The remaining notes are on the crystal's structure and ground state.", "The crystal lies 21 meV per atom above another structure of this formula, one from the Materials Project in space group R-3m."]}, "run_times": {"this_property": ["Our DFT code, r²SCAN single point with Bader charges (12 atoms, 700 k-points): 69 s on 4 vCPUs (Intel Xeon)."]}}